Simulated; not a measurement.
{"formula": "Sr2YCu2NbO8", "space_group": "P4/mmm", "property": "altermagnetism and spin splitting", "method": {"name": "r²SCAN", "program": "dft", "known_error": "Its classing of a given order agreed with a second analysis for all 137 antiferromagnets in our tests, so it is as sure as the calculated order and structure."}, "notes": ["The remaining notes are on the crystal's structure and ground state.", "r²SCAN can choose the wrong magnetic order, or give one to a crystal that really has none."], "caution": "The crystal's structure or ground state is in some doubt; see the notes after the results.", "structure": {"cell": {"a": 3.891, "c": 11.519}, "sites": [["Sr", "2g", 0, 0, 0.299], ["Y", "1a", 0, 0, 0], ["Cu", "2h", 0.5, 0.5, 0.1369], ["Nb", "1d", 0.5, 0.5, 0.5], ["O", "2e", 0, 0.5, 0.5], ["O", "2h", 0.5, 0.5, 0.3296], ["O", "4i", 0, 0.5, 0.1248]], "relaxed_in": "r²SCAN", "starting_structure": "a calculated one from the Open Quantum Materials Database"}, "values": {"is_altermagnet": false, "largest_spin_moment_within_a_sphere_μB": 0.51}, "ground_state": {"method": "r²SCAN", "program": "dft", "energy_above_hull_meV_per_atom": 43, "magnetic_order": "antiferromagnetic"}, "notes_on_the_results": {"notes": ["In the calculated order, spins are opposed in all of the Cu–Cu pairs at 3.15 Å and in all at 3.89 Å. The real crystal's pattern can be another.", "It isn't an altermagnet, since a translation takes one spin's atoms to the other's, which makes the two spins' bands the same at every k-point. None of the orders that were searched is one.", "The remaining notes are on the crystal's structure and ground state.", "Without a U, the gap in r²SCAN of a compound with moments on an open d shell can be several times too narrow."]}}